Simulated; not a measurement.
{"formula": "Nb2CS", "space_group": "P6_3/mmc", "property": "phonon-limited electrical resistivity", "method": {"name": "Harmonic phonons and their coupling to the electrons by linear response in r²SCAN, without spin–orbit coupling, and then the Boltzmann equation, whose result our own script scales to the converged plasma energy", "program": "dft", "known_error": "In our tests it gave 0.35 to 1.6 times the measured resistivities of 37 compounds, and typically 0.85 times."}, "notes": ["The mesh of phonons stands for a supercell 12 Å wide. The electrons' smearing of 0.4 eV, with which the phonons were calculated, can hide a weak charge-density wave. For the sums over the Fermi surface, the phonons and their coupling were interpolated onto a much denser mesh.", "The resistivity that is given without an axis is the inverse of the conductivity's mean over directions, the mean free path is a mean too, and the plasma energy a root mean square.", "In our tests on 20 superconductors, λ in r²SCAN was typically 1.5 times the value inferred from experiment."], "caution": "Some of these results are doubtful; see the notes after them.", "values": {"resistivity_300K_microohm_cm": 46, "resistivity_by_axis_300K_microohm_cm": {"a": 35, "c": 120}, "resistivity_rise_300K_percent_per_K": 0.38, "resistivity_77K_microohm_cm": 6.8, "resistivity_of_8nm_wire_along_best_of_three_axes_300K_microohm_cm": 44, "current_weighted_mean_free_path_300K_nm": 2.9, "drude_lifetime_300K_fs": 4.3, "electronic_thermal_conductivity_by_wiedemann_franz_300K_W_per_m_K": 16, "plasma_energy_eV": 4.9, "plasma_energy_by_axis_eV": {"a": 5.7, "c": 2.8}, "root_mean_square_fermi_speed_1e6_m_per_s": 0.53, "states_of_both_spins_at_fermi_level_per_eV_per_atom": 0.46, "electron_phonon_coupling_lambda": 0.93, "transport_electron_phonon_coupling": 1.02, "phonon_energy_below_which_half_of_the_transport_coupling_lies_meV": 16, "phonon_energy_below_which_half_of_the_resistivity_at_77K_lies_meV": 14}, "structure": {"cell": {"a": 3.325, "c": 11.542}, "sites": [["Nb", "4f", "1/3", "2/3", 0.5941], ["C", "2a", 0, 0, 0], ["S", "2c", "1/3", "2/3", 0.25]], "relaxed_in": "r²SCAN", "starting_structure": "a calculated one from the Materials Project"}, "ground_state": {"method": "r²SCAN", "program": "dft", "energy_above_hull_meV_per_atom": 18, "magnetic_order": "none"}, "notes_on_the_results": {"notes": ["In μΩ cm, the resistivity is 1207 times the transport coupling, λ_tr, over the square of the plasma energy in eV, times 0.92 for how fully 300 K excites the phonons, and times 0.99 for the rest: the current favours the states that scatter least, and the bands change within kT of the Fermi level. The rise with temperature and the value at 77 K are by Ziman's formula, which at 77 K lay 10 to 80% above the full Boltzmann equation in our tests.", "The mean free path is so short that a real crystal's resistivity would begin to saturate, below the value given. The wire is a square one along the best of three directions at right angles, whose walls scatter every electron diffusely. Wires in other directions may differ: in our two tests on cubic metals, they gave up to 7% more in NiAl, and about twice as much in ReO₃.", "The mean free path isn't scaled to the converged plasma energy, and its convergence with the mesh for the Fermi surface wasn't checked. With an eighth of the points on the mesh for the Fermi surface, the resistivity comes out 3% higher, and changes by up to 25% along single directions, and the wire's differs by 10%. That is usually mostly the coarser mesh's own error, and no error bar. The full mesh's density of states is within 3% of the converged one. The phonons' own mesh wasn't refined. At q = (0, 0, 0.5) and q = (0.5, 0, 0.5) in the reciprocal axes of the cell that is given, where a distortion would double the primitive cell, the phonons are merely interpolated, so an instability there could be missed."]}, "run_times": {"this_property": ["r²SCAN single point, 2 runs (8 atoms): 5 s (98 k-points) and 15 s (1,125 k-points) on 4 vCPUs (Intel Xeon Platinum 8259CL).", "r²SCAN relaxation (8 atoms, 484 k-points, 5 steps): 13 s on 4 vCPUs (Intel Xeon 6975P-C).", "r²SCAN DFPT electron–phonon coupling with its ground state, Boltzmann resistivity and Eliashberg equations (8 atoms, 432 k-points, 16-point q-mesh, 8,192-point fine k- and q-mesh): 9.8 min on 60 vCPUs (AMD EPYC).", "Together these used 9.9 vCPU-hours."]}}